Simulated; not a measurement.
{"formula": "CoSnF6·6H2O", "space_group": "P-1", "property": "effective masses", "method": {"name": "r²SCAN+U+rVV10 without spin–orbit coupling or phonons, as the bare bands' conductivity masses, averaged over each edge's carriers at 300 K", "program": "The DFT code and BoltzTraP2 26.3.1", "known_error": "We have no test on magnets or on crystals of molecules or on bands as narrow as its holes', whose masses depend strongly on the functional and the U, and whose real carriers often hop as small polarons."}, "notes": ["A carrier's mass is the harmonic mean over directions.", "The distance to the next band is the least at one k-point, among the states within 0.1 eV of the edge.", "A density-of-states mass is that of one band with both spins which would hold as many carriers.", "The moments are held in their order, which a real crystal may have lost at 300 K. Another order, even of nearly the same energy, can halve or double a heavy mass.", "Values are capped at 50 mₑ. A heavier mass is only rough, and the interpolation's noise can make it far too light.", "These masses can depend strongly on the U, and with the same U two codes differed by a quarter in one of our tests. Real carriers in such a crystal may hop as small polarons, which are left out.", "Coordinates of k are in the reciprocal axes of the conventional cell.", "The remaining notes are on the crystal's structure and ground state.", "In our tests on oxides, the gap in r²SCAN with a U missed measured ones by 0.5 eV on average, and was about as often too wide as too narrow.", "r²SCAN+U+rVV10 can choose the wrong magnetic order, or give one to a crystal that really has none.", "With a U, an order of the d orbitals can distort a crystal far more than it really does."], "caution": "The crystal's structure or ground state is in some doubt; see the notes after the results.", "values": {"electron_mass_mₑ": 0.73, "electron_masses_by_direction_mₑ": {"at 2° from [111]": 0.7, "across that direction": 0.75}, "electron_density_of_states_mass_mₑ": 0.57, "effective_density_of_conduction_states_at_300_K_per_cm3": 1.1e+19, "conduction_bottom_at": "Γ", "distance_to_the_next_conduction_band_of_its_spin_eV": 0.63, "distance_to_the_conduction_bottom_of_the_other_spin_eV": 0.02, "hole_mass_mₑ": "over 50", "hole_masses_by_direction_mₑ": {"at 8° from a": 27, "at 11° from the normal to the ab plane": "over 50", "normal to the ac plane": "over 50"}, "hole_density_of_states_mass_mₑ": 13, "effective_density_of_valence_states_at_300_K_per_cm3": 1.2e+21, "valence_top_at": "zone-boundary point k = (0.5, 0.5, −0.5)", "distance_to_the_next_valence_band_of_its_spin_eV": 0.09, "distance_to_the_valence_top_of_the_other_spin_eV": 0.59}, "structure": {"cell": {"a": 6.407, "b": 6.476, "c": 6.582, "alpha": 96.93, "beta": 95.45, "gamma": 95.29}, "sites": [["Co", "1a", 0, 0, 0], ["Sn", "1h", 0.5, 0.5, 0.5], ["O", "2i", 0.0537, 0.8994, 0.6993], ["O", "2i", 0.1138, 0.2974, 0.9481], ["O", "2i", 0.3036, 0.9356, 0.1], ["H", "2i", 0.0534, 0.1775, 0.4037], ["H", "2i", 0.1682, 0.3147, 0.8175], ["H", "2i", 0.1854, 0.8383, 0.6835], ["H", "2i", 0.189, 0.4029, 0.0538], ["H", "2i", 0.3134, 0.8139, 0.1723], ["H", "2i", 0.4081, 0.0461, 0.1699], ["F", "2i", 0.2498, 0.3373, 0.5757], ["F", "2i", 0.3275, 0.573, 0.2597], ["F", "2i", 0.4303, 0.7521, 0.6684]], "relaxed_in": "r²SCAN+U+rVV10 (U = 2.3 eV on Co)", "starting_structure": "a calculated one from the Materials Project"}, "ground_state": {"method": "r²SCAN+U+rVV10", "program": "dft", "energy_above_hull_meV_per_atom": 0, "magnetic_order": "ferromagnetic", "kind_of_order_is_decided_in_this_method": false}, "notes_on_the_results": {"notes": ["Holes, whose edge lies at the zone-boundary point k = (0.5, 0.5, −0.5): 27.1 mₑ at 8° from a, 51 at 11° from the normal to the ab plane and 1100 normal to the ac plane, with a harmonic mean of 52. Their density-of-states mass, that of one band with both spins which would hold as many carriers as all their valleys do, is 13.0 mₑ. At the edge's own wavevector, the next band of its spin lies 0.17 eV lower. Among the states within 0.1 eV of the edge, that vertical distance falls to about 0.09 eV. The other spin's edge lies about 0.59 eV lower.", "The remaining notes are on the crystal's structure and ground state.", "The crystal's relaxation began in space group R-3 with 26 atoms in the primitive cell, and didn't keep that symmetry.", "The magnetic order is undecided, since the lowest states are too close to rank with confidence."]}, "run_times": {"this_property": ["r²SCAN+U+rVV10 single point with band energies, 5 runs (26 atoms, 168 k-points, spin-polarised): from 25 s (bands at 151 k-points) to 51 s (bands at 320 k-points) on 16 vCPUs (AMD EPYC), summing to 3.0 min.", "BoltzTraP2, band interpolation and Boltzmann transport (26 atoms, 4 bands, 428 irreducible k-points): 7 s on 4 vCPUs (AMD EPYC).", "Together these used 48 vCPU-minutes."]}}